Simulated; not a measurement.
{"series": "on several surfaces: first Ta(NtBu)(NEt₂)₃ binds at X–H and loses NEt₂ as HNEt₂; and in this step NH₃ replaces the grafted group's NEt₂ with NH₂, releasing HNEt₂", "what_changes": "the surface", "about": "These values are gathered from the members' own records, and the series may have further members that aren't given here. A pair of members is compared in the methods that have both. The methods disagree on it if two put it in opposite orders, each by more than any stated margin, and it's otherwise too close to tell if one is within that margin. Signs are counted likewise. A percentage is null where the mean size is within the margin. Agreement between methods doesn't show that they're right.", "quantities": [{"quantity": "the adsorption energy, in eV", "methods_and_checks": ["Plane-wave PAW DFT on slabs in the DFT code, with no zero-point terms. A learned potential proposed the structures, r²SCAN+rVV10 converged them, and any other method is a single point on those. This sort of step missed our check against measurements. Against 4 measured apparent activation energies, of silanes with silica's OH and of water with Al–CH₃, with zero-point terms added, r²SCAN+rVV10 was off by 0.27 eV on average (31% of their mean size), and too low in 2. On the same structures the error was 0.26 eV (30%) in HSE06-D3(BJ), 0.28 eV (33%) in rev-vdW-DF2, 0.48 eV (56%) in RPBE. Of 5 differences over 0.3 eV between those cases, r²SCAN+rVV10 had the right sign in 3, and was off by 0.45 eV (55%) on average. One reference was measured in supercritical CO₂, and one is our slope through two measured rates. No barrier of a metal precursor, or on a nitride, was checked. As a rough test of energies, one molecule's ligand exchanges in r²SCAN+rVV10 released this share of a whole cycle's measured heat, which includes the film's condensation: 72% for Al₂O₃. RPBE has no dispersion term, so can put a state that dispersion binds, as it does a large adsorbed molecule, far too high. The methods' agreement is therefore also counted without it."], "members": [{"member": "β-Si₃N₄(0001) with 6.0 NH₂ and 6.0 NH per nm²", "r²SCAN+rVV10": -0.58, "HSE06-D3(BJ)": -0.51, "rev-vdW-DF2": -0.49, "RPBE": 0.07, "ωB97M-V": -0.54}, {"member": "θ-TaN(0001), with a full layer of NH in the places of the next N", "note": "Its own record lists a doubt.", "r²SCAN+rVV10": -0.21, "rev-vdW-DF2": -0.12, "RPBE": 0.19}], "agreement": {"margin": 0.03, "all methods but RPBE": {"on_each_member's_sign": {"agree": 2, "disagree": 0}, "on_each_pair's_order": {"agree": 1, "disagree": 0}}, "all methods": {"on_each_member's_sign": {"agree": 0, "disagree": 2}, "on_each_pair's_order": {"agree": 1, "disagree": 0}}, "rev-vdW-DF2 against r²SCAN+rVV10": {"on_each_member's_sign": {"agree": 2, "disagree": 0}, "on_each_pair's_order": {"agree": 1, "disagree": 0}, "mean_difference": 0.09, "mean_absolute_difference_as_percent_of_the_mean_size": 22.8, "mean_absolute_difference_in_changes_between_members_as_percent_of_their_mean_size": 0.0}, "RPBE against r²SCAN+rVV10": {"on_each_member's_sign": {"agree": 0, "disagree": 2}, "on_each_pair's_order": {"agree": 1, "disagree": 0}, "mean_difference": 0.525, "mean_absolute_difference_as_percent_of_the_mean_size": 132.9, "mean_absolute_difference_in_changes_between_members_as_percent_of_their_mean_size": 67.6}}}, {"quantity": "the reaction energy, in eV"}]}